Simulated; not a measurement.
{"formula": "TlScGeBr6", "space_group": "P312", "property": "effective masses", "method": {"name": "r²SCAN+rVV10 without spin–orbit coupling or phonons, as the bare bands' conductivity masses, averaged over each edge's carriers at 300 K", "program": "The DFT code and BoltzTraP2 26.3.1"}, "notes": ["A carrier's mass is the harmonic mean over directions.", "The distance to the next band is the least at one k-point, among the states within 0.1 eV of the edge.", "Spin–orbit coupling on its heavy atoms can change the masses markedly.", "Coordinates of k are in the reciprocal axes of the conventional cell.", "The remaining notes are on the crystal's structure and ground state.", "The gap of a halide in r²SCAN+rVV10 is typically 25 to 35% too narrow, by our tests."], "caution": "Some of these results are doubtful; see the notes after them.", "structure": {"cell": {"a": 7.064, "c": 6.893}, "sites": [["Tl", "1a", 0, 0, 0], ["Sc", "1d", "1/3", "2/3", 0.5], ["Ge", "1f", "2/3", "1/3", 0.5], ["Br", "6l", 0.0139, 0.3797, 0.2742]], "relaxed_in": "r²SCAN+rVV10", "starting_structure": "a calculated one from the Alexandria database"}, "values": {"electron_mass_mₑ": 7.1, "electron_masses_by_direction_mₑ": {"in the ab plane": 10, "along c": 4.3}, "electron_density_of_states_mass_mₑ": 13, "effective_density_of_conduction_states_at_300_K_per_cm3": 1.1e+21, "conduction_bottom_at": "near k = (0.19, 0.19, 0.43)", "distance_to_the_next_conduction_band_eV": 0.0, "hole_mass_mₑ": 2.0, "hole_masses_by_direction_mₑ": {"in the ab plane": 1.9, "along c": 2.2}, "hole_density_of_states_mass_mₑ": 1.9, "effective_density_of_valence_states_at_300_K_per_cm3": 6.7e+19, "valence_top_at": "Γ", "distance_to_the_next_valence_band_eV": 0.92}, "ground_state": {"method": "r²SCAN+rVV10", "program": "dft", "energy_above_hull_meV_per_atom": 35, "magnetic_order": "none"}, "notes_on_the_results": {"on_the_method": {"known_error": "We have no test on bands as narrow as its electrons', whose masses depend strongly on the functional, and whose real carriers often hop as small polarons, while in our tests the holes' masses of nine semiconductors were 13% off HSE06's."}}, "run_times": {"this_property": ["r²SCAN+rVV10 single point with band energies, 3 runs (9 atoms, 4×4×4 k-mesh): from 11 s (bands at 1 k-point) to 21 s (bands at 34 k-points) on 4 vCPUs (Intel Xeon), summing to 48 s.", "r²SCAN+rVV10 single point with band energies, 3 runs (9 atoms, 4×4×4 k-mesh): from 20 s (bands at 188 k-points) to 38 s (bands at 320 k-points) on 16 vCPUs (Intel Xeon), summing to 90 s.", "BoltzTraP2, band interpolation and Boltzmann transport (9 atoms, 4 bands, 190 irreducible k-points): 3 s on 4 vCPUs (AMD EPYC).", "Together these used 27 vCPU-minutes."]}}